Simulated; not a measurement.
{"formula": "BiSbO3", "space_group": "R-3", "property": "electric field gradients and quadrupole couplings", "method": {"name": "r²SCAN+rVV10", "program": "dft", "known_error": "In our tests on 74 crystals, 83 quadrupole couplings of various elements lay typically 10% from the measured ones, and within 25% four times in five, though small ones can be far off."}, "notes": ["The gradients are for atoms at rest. Vzz is the tensor's principal value of largest size. A coupling is the size of eQVzz/h, for the isotope's tabulated quadrupole moment Q (Stone, IAEA, INDC(NDS)-0833, 2021, and for Bi arXiv:2503.19488). The gradients are calculated with harder PAW data than usual, which can change the gradients at elements other than Bi by about a tenth.", "Spin–orbit coupling is left out, which can move the gradients at and beside Bi and Sb. In our tests it moved some heavy elements' by next to nothing, and Bi's in Bi₂Se₃ by over half.", "The remaining notes are on the crystal's structure and ground state.", "Without spin–orbit coupling, a wide gap in r²SCAN+rVV10 of an oxide of Bi is typically within about 10% of the measured edge of absorption.", "With spin–orbit coupling a gap in r²SCAN+rVV10 is usually too narrow, so it needn't be nearer the real one than the gap without."], "caution": "The crystal's structure or ground state is in some doubt; see the notes after the results.", "structure": {"cell": {"a": 6.346, "c": 13.432}, "sites": [["Bi", "6c", 0, 0, 0.1302], ["Sb", "6c", 0, 0, 0.3578], ["O", "18f", 0.0214, 0.2517, 0.7442]], "relaxed_in": "r²SCAN+rVV10", "starting_structure": "a calculated one from the Materials Project"}, "values": {"sites": {"Bi": {"Vzz_1e21_V_per_m2": -42.2, "asymmetry": 0.0, "Vzz_axis": "along c", "isotope": "209Bi", "quadrupole_coupling_size_MHz": 431, "highest_NQR_line_MHz": 71.8}, "Sb": {"Vzz_1e21_V_per_m2": -41.8, "asymmetry": 0.0, "isotope": "121Sb", "quadrupole_coupling_size_MHz": 549, "highest_NQR_line_MHz": 165}, "O": {"Vzz_1e21_V_per_m2": -5.71, "asymmetry": 0.72, "isotope": "17O", "quadrupole_coupling_size_MHz": 3.53, "highest_NQR_line_MHz": 0.978}}}, "ground_state": {"method": "r²SCAN+rVV10", "program": "dft", "energy_above_hull_meV_per_atom": 137, "magnetic_order": "none"}, "notes_on_the_results": {"notes": ["By Löwdin's projections, Bi's p orbital along the axis of Vzz holds 0.63 electrons, and the two across it 0.53 each on average. These counts move charge from anions to cations, so they compare only between sites with like neighbours, and to about 0.03 electron. In our tests an imbalance of under 0.2 electron followed the gradient poorly.", "The remaining notes are on the crystal's structure and ground state.", "Another structure of this formula, one built by analogy with a form of SbAsO₃, in space group Pnnm, lies 47 meV per atom below the crystal."]}, "run_times": {"this_property": ["r²SCAN+rVV10 single point with electric field gradients (10 atoms, 7×7×7 k-mesh, 800 eV cutoff): 29 s on 4 vCPUs (AMD EPYC).", "r²SCAN+rVV10 single point (10 atoms, 7×7×7 k-mesh): 31 s on 4 vCPUs (Intel Xeon).", "Together these used 4.0 vCPU-minutes."]}}